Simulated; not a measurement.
{"formula": "Na5Eu4Si4O16F", "space_group": "I-4", "property": "relaxed structure and formation energy", "method": {"name": "r²SCAN", "program": "dft", "known_error": "On oxides and halides in our tests, it missed measured formation enthalpies by 0.07 eV per atom and volumes by 1% on average. Its competing phases and elements may have used one too. Put on one zero, their energies agreed within 0.13 meV per atom in nine of ten, but about one magnetic run in fifty ended in another state."}, "notes": ["A learned potential took the relaxation's first steps, and DFT finished it. No distortion of lower symmetry was looked for, except any that an order of spins or orbitals brings, so the crystal may be unstable against one.", "The hull is built from a list of measured and predicted phases of these elements, in the same method. Most of those were relaxed by a learned potential and then loosely by DFT, which in a few left the potential's cell as it was.", "A label such as Na1 counts that element's sites, in the structure's order.", "Our list of phases has no other structure of this formula, so none was compared.", "r²SCAN puts Eu's filled 4f levels too high, which narrows the gap of a compound of divalent Eu or closes it, and its volume can be 5% too small. It also binds trivalent Eu too weakly, by about 0.6 eV for each Eu atom beyond its usual error, in our test against measurement.", "Beside the open 4f shell of trivalent Ce, Eu or Yb, the gap in r²SCAN usually opens at the 4f levels, and was 4 to 8 times too narrow in our tests on five oxides.", "r²SCAN can choose the wrong magnetic order, or give one to a crystal that really has none."], "caution": "Some of these results are doubtful; see the notes after them.", "values": {"formation_energy_eV_per_atom": -2.94, "energy_above_hull_meV_per_atom": 0, "cohesive_energy_eV_per_atom": 5.58, "band_gap_eV": 0.63, "gap_is_direct": false, "least_direct_gap_eV": 0.69, "density_g_per_cm3": 4.88, "volume_Å3_per_atom": 12.58, "magnetic_order": "ferromagnetic", "kind_of_order_is_decided_in_this_method": false, "net_moment_μB_per_formula_unit": 24.0, "dimensions_of_bonding": 3, "is_polar": false, "nearest_neighbours_Å": {"Si–O": 1.62, "Eu–O": 2.32, "Na–O": 2.37, "Eu–F": 2.56}, "neighbours": {"Na1": "8 O (4 at 2.62 and 4 at 2.84 Å) and 2 F at 2.73 Å", "Na2": "7 O at 2.37 to 2.90 Å [1 more O at 3.24 Å]", "Eu": "7 O at 2.32 to 2.52 Å and 1 F at 2.56 Å", "Si": "4 O (1 at 1.62, 2 at 1.63 and 1 at 1.64 Å) [SiO₄ tetrahedron, angles 103 to 112°]", "O1 and O2": "1 Si at 1.62 to 1.63 Å, 2 Eu at 2.32 to 2.41 Å and 2 Na at 2.62 to 2.84 Å", "O3": "1 Si at 1.63 Å, 4 Na (3 at 2.37 to 2.58 and 1 at 2.90 Å) and 1 Eu at 2.47 Å", "O4": "1 Si at 1.64 Å, 2 Eu at 2.38 and 2.52 Å and 1 Na at 2.42 Å", "F": "4 Eu at 2.56 Å and 2 Na at 2.73 Å"}, "shortest_distances_of_other_pairs_Å": {"Eu–Si": 2.99, "Na–Si": 3.12, "Na–Na": 3.26, "Na–Eu": 3.44, "Eu–Eu": 3.62}, "lowest_mixture_of_other_formulas": [{"formula": "NaEuSiO4", "space_group": "Pnma", "share_of_atoms": 0.933, "formation_energy_eV_per_atom": -2.937, "structure_is_by_analogy": true}, {"formula": "NaF", "space_group": "Fm-3m", "share_of_atoms": 0.067, "formation_energy_eV_per_atom": -2.951, "structure_is_from": "the Materials Project"}], "energy_above_that_mixture_meV_per_atom": -2}, "structure": {"cell": {"a": 11.755, "c": 5.463}, "sites": [["Na", "2a", 0, 0, 0], ["Na", "8g", 0.0883, 0.3932, 0.4879], ["Eu", "8g", 0.1166, 0.817, 0.4741], ["Si", "8g", 0.1019, 0.2483, 0.9887], ["O", "8g", 0.0325, 0.2083, 0.7458], ["O", "8g", 0.0491, 0.1889, 0.2312], ["O", "8g", 0.1066, 0.3863, 0.0168], ["O", "8g", 0.2045, 0.7677, 0.0659], ["F", "2b", 0, 0, 0.5]], "relaxed_in": "r²SCAN", "before_relaxation": {"source": "a calculated one from the Materials Project", "space_group": "I-4", "cell": {"a": 11.768, "c": 5.472}, "sites": [["Na", "2a", 0, 0, 0], ["Na", "8g", 0.088, 0.3926, 0.4879], ["Eu", "8g", 0.1163, 0.8173, 0.474], ["Si", "8g", 0.1016, 0.2487, 0.9889], ["O", "8g", 0.0322, 0.2084, 0.7469], ["O", "8g", 0.049, 0.1896, 0.2315], ["O", "8g", 0.1059, 0.3866, 0.0165], ["O", "8g", 0.2044, 0.768, 0.0653], ["F", "2b", 0, 0, 0.5]]}}, "notes_on_the_results": {"notes": ["Through its 8 O and 2 F, Na1 shares faces with 8 Eu, edges with 4 Si, and corners with 10 Na. Through its 7 O, Na2 shares faces with 2 Eu, edges with 5 Na, 1 Eu and 2 Si, and corners with 4 Na, 2 Eu and 3 Si. Through its 7 O and 1 F, Eu shares faces with 4 Na and 2 Eu, edges with 1 Na and 2 Si, and corners with 2 Na, 3 Eu and 3 Si. Through its 4 O, Si shares edges with 3 Na and 2 Eu, and corners with 3 Na and 3 Eu.", "The formation energy is relative to bcc Na, distorted bcc Eu (antiferromagnetic in r²SCAN), diamond Si, O₂ molecules and F₂ molecules.", "The relaxed crystal is itself among the listed phases, one from the Materials Project, and the Materials Project or the COD lists a sample in its space group.", "Its Eu has a moment of about 6 μB, which marks it as trivalent, or nearly so. The real trivalent ion has no moment in its ground state, since its orbital moment, which is left out here, cancels its spin. r²SCAN also puts its one empty majority-spin 4f level at or just above the Fermi level, which closes any real gap or makes it far too narrow.", "The magnetic order is undecided, since the lowest states are too close to rank with confidence.", "The gap depends on the order: in r²SCAN and on the same k-points, another state, with opposed spins and no net moment, has a gap that is 0.09 eV wider.", "The band gap is indirect, from a point near k = (0, 0, 0.25) to a point near k = (1, 0, 0.18). Both edges of the gap belong to the majority spin. The least direct gap within one spin lies at the zone-boundary point k = (1, 0, 0). Here k is in the reciprocal axes of the conventional cell."]}, "run_times": {"relaxation_and_ground_state": ["The learned potential PET-OMat, first guess at the structure, which DFT may not use (30 atoms): 10 s on 4 vCPUs (Intel Xeon).", "r²SCAN single point (30 atoms, 24 k-points, spin-polarised): 37 s on 4 vCPUs (AMD EPYC).", "r²SCAN single point, 14 runs (spin-polarised): from 15 s (30 atoms, 48 k-points, light settings) to 2.3 min (30 atoms, 160 k-points) on 16 vCPUs (AMD EPYC), summing to 11 min.", "r²SCAN relaxation (30 atoms, 48 k-points, spin-polarised, 6 steps): 45 s on 16 vCPUs (AMD EPYC).", "r²SCAN single point with band energies, 2 runs (30 atoms, 160 k-points, spin-polarised): 55 s (bands at 31 k-points) and 79 s (bands at 61 k-points) on 16 vCPUs (AMD EPYC).", "Together these used 3.9 vCPU-hours."]}}